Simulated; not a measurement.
{"formula": "YAuSi", "space_group": "Immm", "property": "optical response and colour of a metal", "method": {"name": "r²SCAN", "program": "dft", "known_error": "In our tests on 21 metals, its reflectance near 633 nm missed the measured one by 4 percentage points in the median, but by 19 to 28 in copper, TiN and AuAl₂, and in an earlier test by 38 in VN."}, "notes": ["The spectrum is that of independent particles, without local fields or spin–orbit coupling. The free electrons' damping isn't calculated, but taken as 0.1 eV. The transitions between bands are smeared by 0.1 eV, and their lifetimes, which would smooth peaks and dips, are left out.", "A reflectance is a flat surface's at normal incidence, and the colour is that of its mirror reflection in daylight. They and ε are means over polarisations. The film is free-standing and has that mean ε, and the sunlight is AM1.5G. The sphere is far smaller than the wavelength, and a value for a range is a mean over photon energy.", "r²SCAN puts the filled d bands of Au too high, so any transitions from them begin too low, in a true metal by some tenths of an eV.", "The lowest plasmon is taken as the first energy at which ε₁ rises through zero with an ε₂ under 2, or under 5 if that zero is sharp. The strongest peak of energy loss can lie far higher. Over 8 eV ε₁ often grazes zero, so the plasmon can be many eV wide, and another zero could have counted. Its energy hasn't been tested against measurement."], "caution": "The crystal's structure or ground state is in some doubt; see the notes after the results.", "values": {"unscreened_plasma_energy_of_free_electrons_eV": 3.22, "least_unscreened_plasma_energy_over_polarisations_eV": 3.02, "polarisation_of_plasmon_and_onset": "along c", "lowest_plasmon_eV": 14.09, "interband_onset_eV": null, "reflectance_percent": {"450 nm": 40, "550 nm": 50, "633 nm": 59, "650 nm": 58}, "permittivity_at_633_nm": {"ε1": -4.9, "ε2": 21}, "interband_ε2": {"0.5 eV": 33, "0.75 eV": 25, "1 eV": 23, "1.25 eV": 23, "1.5 eV": 22, "2 eV": 19, "3 eV": 9.7, "5 eV": 9.3}, "plasmonic_quality_−ε1/ε2_at_633_nm": 0.23, "colour_CIELAB": {"L*": 76, "a*": 4, "b*": 12, "C*": 13}, "sunlight_absorbed_by_an_opaque_piece_percent": 48, "daylight_through_a_10_nm_film_percent": 32, "width_of_hyperbolic_range_eV": 0.0, "absorption_of_a_small_sphere_in_water_um2_per_um3": {"400 to 700 nm": 19, "700 to 1350 nm": 5.3}, "mean_interband_ε2_from_800_to_2500_nm": 24}, "structure": {"cell": {"a": 4.252, "b": 7.463, "c": 7.792}, "sites": [["Y", "4i", 0, 0, 0.2615], ["Au", "4g", 0, 0.3156, 0], ["Si", "4h", 0, 0.3435, 0.5]], "relaxed_in": "r²SCAN", "starting_structure": "a calculated one from the Alexandria database"}, "ground_state": {"method": "r²SCAN", "program": "dft", "energy_above_hull_meV_per_atom": 28, "magnetic_order": "none"}, "notes_on_the_results": {"notes": ["The free electrons' plasma energy is 3.22 eV (3.0 along a, 3.2 along b and 3.5 along c). The plasmon is given for light polarised along c, where the crystal conducts best. That polarisation's ε₁ first rises through zero at 1.05 eV, but with an ε₂ of 20 that is too damped to count as a plasmon. The lowest zero that is sharp, or has little loss, is the plasmon at 14.09 eV.", "For light polarised along c, the ε₂ of the transitions between bands is already over 1 at 0.3 eV, the lowest energy that is looked at, so no onset is given. A clear window, in which it stays under 1 just above the plasmon, is looked for only where the plasmon lies under 5 eV.", "At 633 nm, by axis, ε is −8.5 + 24i along a, −4.8 + 25i along b and −1.5 + 15i along c. Depending on the polarisation, it reflects 64% along a, 61% along b and 51% along c, a contrast of 12 points by the unrounded values.", "The absorption of a small sphere of it in water has no strong, clear peak between 0.5 and 5 eV, but rises to 43 μm² per μm³ by 5 eV. The sphere's plasmon needs ε₁ near −3.5 and a small ε₂.", "From 4.81 eV to 5.85 eV, ε₁ is negative for one polarisation and positive for another, and that is the widest of several such stretches. But to count as hyperbolic it has to be larger in size than ε₂ in both, and no such range is 0.05 eV wide. Within that stretch it comes nearest at 5.48 eV, where ε is −3.2 + 12i along a, −1.9 + 11i along b and 2.0 + 7.5i along c.", "The remaining notes are on the crystal's structure and ground state.", "The crystal lies 28 meV per atom above another structure of this formula, a measured one (COD 1510299) in space group P6_3mc."]}, "run_times": {"this_property": ["r²SCAN single point with independent-particle optics (6 atoms, 500 k-points, 250-point k-mesh for the optics, 81 bands, k·p interpolation between the k-points): 35 s on 4 vCPUs (Intel Xeon)."]}}